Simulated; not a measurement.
{"formula": "K5TcO4F2", "space_group": "Amm2", "property": "magnetic ordering temperature, exchange couplings and magnons", "method": {"name": "r²SCAN fit to collinear orders' energies, with a classical Monte Carlo", "program": "The DFT code and UppASD 6.0.2", "known_error": "On insulators in our tests, it came within a quarter of the measured ordering temperature for 8 of 17, and was mostly too high."}, "notes": ["These values belong to the calculated collinear order, which may well not be the real one, and another order would have others.", "The couplings are from the energies of collinear orders, with the relaxed crystal held. 10 runs were made, in cells of up to 24 atoms. The k-meshes have 24 points.", "The model leaves out anisotropy, which can hold a collinear order against a small gain.", "The Curie–Weiss temperature is much rougher than an ordering temperature, and can have the wrong sign where couplings compete.", "A coupling's neighbours are the number of such pairs that an atom of its first site has, on average.", "With the same couplings, quantum spins S would have mean-field and Curie–Weiss temperatures (S + 1)/S times as large as these classical ones.", "The remaining notes are on the crystal's structure and ground state.", "r²SCAN can choose the wrong magnetic order, or give one to a crystal that really has none."], "caution": "Some of these results are doubtful; see the notes after them.", "structure": {"cell": {"a": 7.675, "b": 9.726, "c": 6.283}, "sites": [["K", "2a", 0, 0, 0], ["K", "8f", 0.2589, 0.1879, 0.4878], ["Tc", "2b", 0.5, 0, -0.005], ["O", "4c", 0.3071, 0, 0.1664], ["O", "4e", 0.5, 0.1481, 0.8133], ["F", "4d", 0, 0.2119, 0.7507]], "relaxed_in": "r²SCAN", "starting_structure": "a calculated one from the Alexandria database"}, "values": {"neel_temperature_K": null, "mean_field_temperature_K": null, "curie_weiss_temperature_K": -4.9, "model_keeps_the_order": false, "magnon_bandwidth_meV": null, "mean_spins_with_what_they_induce_μB": {"Tc": 2.0}, "chief_couplings": [{"pair": "Tc–Tc", "distance_Å": 5.79, "neighbours": 4, "spins": "half opposed", "J_meV": -0.16}, {"pair": "Tc–Tc", "distance_Å": 6.28, "neighbours": 2, "spins": "opposed", "J_meV": -0.32}, {"pair": "Tc–Tc", "distance_Å": 7.68, "neighbours": 2, "spins": "parallel", "J_meV": 0.01}]}, "ground_state": {"method": "r²SCAN", "program": "dft", "energy_above_hull_meV_per_atom": 5, "magnetic_order": "antiferromagnetic"}, "notes_on_the_results": {"notes": ["They are fitted to E = −Σ J e·e over pairs of unit vectors, so a positive J favours parallel spins. There are 3 couplings, out to 7.7 Å, which take in those of longer bonds. The fit misses the energies by 0.00 meV per spin, where those energies span 0.98 meV per spin.", "All of one atom's couplings add up to: Tc +0.65 meV. In such a sum each counts as positive where it favours this order. In the model, parallel spins lie 0.95 meV per spin above this order, with the structure held.", "Cooled in UppASD, the model ends in a spiral or canted state, 0.04 meV per spin below this order. That gain is 11.2% of the cooled state's energy. In that state the Tc–Tc pairs at 5.79 Å that are parallel in this order have a mean cosine of −0.31, and the Tc–Tc pairs at 5.79 Å that are opposed in this order have a mean cosine of −0.23.", "In a classical Monte Carlo (UppASD) the cooled state orders at 0.94 K, against 2.8 K in mean field. Since that state isn't the collinear order that was calculated, neither of its temperatures is given as a value.", "The remaining notes are on the crystal's structure and ground state.", "Without a U, the gap in r²SCAN of a compound with moments on an open d shell can be several times too narrow."]}, "run_times": {"this_property": ["r²SCAN single point, 4 runs (24 atoms, 24 k-points, spin-polarised): 14 to 19 s each on 16 vCPUs (Intel Xeon), summing to 67 s.", "r²SCAN single point, 6 runs (24 atoms, 24 k-points, spin-polarised): 34 to 50 s each on 4 vCPUs (Intel Xeon), summing to 4.5 min.", "UppASD, classical Heisenberg Monte Carlo temperature scan with the model's ground state (2 spins and 8 couplings per cell, supercells of some thousands of spins): 25 s on 16 vCPUs (AMD EPYC).", "Together these used 42 vCPU-minutes."]}}